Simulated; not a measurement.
{"formula": "VRh3Ga2", "space_group": "P4/mmm", "property": "relaxed structure and formation energy", "method": {"name": "r²SCAN", "program": "dft", "known_error": "On magnetic metals in our tests, it missed measured formation enthalpies by 0.08 eV per atom and volumes by 2% on average. Its competing phases and elements may have used any of our builds. Put on one zero, their energies agreed within 0.13 meV per atom in nine of ten, but about one magnetic run in fifty ended in another state."}, "notes": ["A learned potential took the relaxation's first steps, and DFT finished it. No distortion of lower symmetry was looked for, except any that an order of spins or orbitals brings, so the crystal may be unstable against one.", "The hull is built from a list of measured and predicted phases of these elements, in the same method. Most of those were relaxed by a learned potential and then loosely by DFT, which in a few left the potential's cell as it was.", "In our tests the cohesive energies of 22 transition metals missed by 0.4 eV per atom on average, and a compound carries its elements' errors in proportion.", "The states at the Fermi level are averaged over about 0.1 eV.", "A label such as Rh1 counts that element's sites, in the structure's order.", "The formation energy is relative to bcc V, fcc Rh and α-Ga.", "Our list of phases has no other structure of this formula, so none was compared.", "A non-collinear magnetic order, of which none was calculated, may be lower.", "r²SCAN can give a metal moments that are too large, or that the real one lacks, and can choose the wrong order."], "caution": "Some of these results are doubtful; see the notes after them.", "values": {"formation_energy_eV_per_atom": -0.63, "energy_above_hull_meV_per_atom": 27, "cohesive_energy_eV_per_atom": 5.08, "band_gap_eV": 0.0, "states_at_fermi_level_per_eV_per_atom": 0.36, "unenhanced_sommerfeld_coefficient_mJ_per_K2_per_mol_of_atoms": 0.84, "density_g_per_cm3": 10.18, "volume_Å3_per_atom": 13.57, "magnetic_order": "antiferromagnetic", "kind_of_order_is_decided_in_this_method": true, "net_moment_μB_per_formula_unit": 0.0, "dimensions_of_bonding": 3, "is_polar": false, "nearest_neighbours_Å": {"Rh–Ga": 2.58, "V–Rh": 2.67}, "neighbours": {"V": "8 Rh at 2.67 Å and 4 V at 2.87 Å [cuboctahedron]", "Rh1": "8 Ga at 2.59 Å and 4 Rh at 2.87 Å", "Rh2": "4 Ga at 2.58 Å, 4 V at 2.67 Å and 4 Rh at 2.87 Å", "Ga": "8 Rh (4 at 2.58 and 4 at 2.59 Å) and 4 Ga at 2.87 Å"}, "shortest_distances_of_other_pairs_Å": {"V–Ga": 3.33}, "lowest_mixture_of_other_formulas": [{"formula": "Rh2VGa", "space_group": "I4/mmm", "share_of_atoms": 0.667, "formation_energy_eV_per_atom": -0.622, "structure_is_from": "OQMD"}, {"formula": "RhGa", "space_group": "Pm-3m", "share_of_atoms": 0.333, "formation_energy_eV_per_atom": -0.727, "structure_is_from": "the Materials Project"}], "energy_above_that_mixture_meV_per_atom": 27}, "structure": {"cell": {"a": 2.871, "c": 9.874}, "sites": [["V", "1a", 0, 0, 0], ["Rh", "1d", 0.5, 0.5, 0.5], ["Rh", "2h", 0.5, 0.5, 0.1756], ["Ga", "2g", 0, 0, 0.3368]], "relaxed_in": "r²SCAN", "before_relaxation": {"source": "a calculated one from the Alexandria database", "space_group": "P4/mmm", "cell": {"a": 2.878, "c": 10.07}, "sites": [["V", "1a", 0, 0, 0], ["Rh", "1d", 0.5, 0.5, 0.5], ["Rh", "2h", 0.5, 0.5, 0.1728], ["Ga", "2g", 0, 0, 0.336]]}}, "notes_on_the_results": {"notes": ["In its magnetic order, a distortion shifts atoms by up to 0.05 Å, which is averaged out in the structure that is given."]}, "run_times": {"relaxation_and_ground_state": ["The learned potential PET-OMat, first guess at the structure, which DFT may not use (6 atoms): 8 s on 4 vCPUs (AMD EPYC).", "r²SCAN single point, 10 runs: from 8 s (6 atoms, 512 k-points, light settings) to 35 s (12 atoms, 256 k-points, spin-polarised, light settings) on 4 vCPUs (AMD EPYC), summing to 2.9 min.", "r²SCAN single point, 9 runs (spin-polarised): from 15 s (12 atoms, 576 k-points) to 55 s (24 atoms, 288 k-points) on 16 vCPUs (AMD EPYC), summing to 4.1 min.", "r²SCAN relaxation, 6 runs (spin-polarised): from 10 s (6 atoms, 486 k-points, 6 steps) to 82 s (24 atoms, 288 k-points, 4 steps) on 16 vCPUs (AMD EPYC), summing to 4.4 min.", "r²SCAN single point with band energies (24 atoms, 288 k-points, bands at 138 k-points, spin-polarised): 1.7 min on 16 vCPUs (AMD EPYC).", "Together these used 2.9 vCPU-hours."]}}